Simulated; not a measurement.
{"formula": "C5H7Br3N2", "space_group": "P2_1/c", "property": "electric field gradients and quadrupole couplings", "method": {"name": "r²SCAN+rVV10", "program": "dft", "known_error": "In our tests on 74 crystals, 83 quadrupole couplings of various elements lay typically 10% from the measured ones, and within 25% four times in five, though small ones can be far off."}, "notes": ["The gradients are for atoms at rest. Vzz is the tensor's principal value of largest size. A coupling is the size of eQVzz/h, for the isotope's tabulated quadrupole moment Q (Stone, IAEA, INDC(NDS)-0833, 2021). A site's number counts its element's sites in the structure's order.", "Our tests had no ²H, and no ¹⁴N in a molecule. Where water or a CH₃, NH₃ or NH₄ group turns, a measured coupling is an average, and can be far smaller.", "The remaining notes are on the crystal's structure and ground state.", "In a crystal of molecules, the gap in r²SCAN+rVV10 was typically 35 to 45% narrower than by G₀W₀ in our tests."], "structure": {"cell": {"a": 5.565, "b": 11.156, "c": 14.266, "beta": 103.9}, "sites": [["C", "4e", 0.0242, 0.1316, 0.4097], ["C", "4e", 0.057, 0.1523, 0.7805], ["C", "4e", 0.2411, 0.1891, 0.8677], ["C", "4e", 0.433, 0.2168, 0.5019], ["C", "4e", 0.4228, 0.689, 0.5116], ["H", "4e", 0.0077, 0.2273, 0.7307], ["H", "4e", 0.0414, 0.6224, 0.0245], ["H", "4e", 0.092, 0.0456, 0.3904], ["H", "4e", 0.1106, 0.6181, 0.7014], ["H", "4e", 0.1269, 0.662, 0.1489], ["H", "4e", 0.1345, 0.0802, 0.7456], ["H", "4e", 0.4874, 0.558, 0.6278], ["N", "4e", 0.2245, 0.2184, 0.4258], ["N", "4e", 0.4542, 0.1325, 0.9051], ["Br", "4e", 0.1186, 0.638, 0.437], ["Br", "4e", 0.4135, 0.0859, 0.222], ["Br", "4e", 0.4799, 0.1057, 0.6018]], "relaxed_in": "r²SCAN+rVV10", "starting_structure": "a measured one from the Crystallography Open Database"}, "values": {"sites": {"C1": {"Vzz_1e21_V_per_m2": 4.08, "asymmetry": 0.11}, "C2": {"Vzz_1e21_V_per_m2": 1.69, "asymmetry": 0.16}, "C3": {"Vzz_1e21_V_per_m2": -2.05, "asymmetry": 0.11}, "C4": {"Vzz_1e21_V_per_m2": 2.39, "asymmetry": 0.29}, "C5": {"Vzz_1e21_V_per_m2": 2.26, "asymmetry": 0.27}, "H1": {"Vzz_1e21_V_per_m2": 2.76, "asymmetry": 0.04, "isotope": "2H", "quadrupole_coupling_size_MHz": 0.19, "highest_NQR_line_MHz": 0.145}, "H2": {"Vzz_1e21_V_per_m2": 2.76, "asymmetry": 0.08, "isotope": "2H", "quadrupole_coupling_size_MHz": 0.191, "highest_NQR_line_MHz": 0.147}, "H3": {"Vzz_1e21_V_per_m2": 2.73, "asymmetry": 0.08, "isotope": "2H", "quadrupole_coupling_size_MHz": 0.189, "highest_NQR_line_MHz": 0.145}, "H4": {"Vzz_1e21_V_per_m2": 2.69, "asymmetry": 0.05, "isotope": "2H", "quadrupole_coupling_size_MHz": 0.186, "highest_NQR_line_MHz": 0.142}, "H5": {"Vzz_1e21_V_per_m2": 2.68, "asymmetry": 0.09, "isotope": "2H", "quadrupole_coupling_size_MHz": 0.185, "highest_NQR_line_MHz": 0.143}, "H6": {"Vzz_1e21_V_per_m2": 2.76, "asymmetry": 0.06, "isotope": "2H", "quadrupole_coupling_size_MHz": 0.19, "highest_NQR_line_MHz": 0.146}, "H7": {"Vzz_1e21_V_per_m2": 2.45, "asymmetry": 0.18, "isotope": "2H", "quadrupole_coupling_size_MHz": 0.169, "highest_NQR_line_MHz": 0.134}, "N1": {"Vzz_1e21_V_per_m2": -5.58, "asymmetry": 0.15, "isotope": "14N", "quadrupole_coupling_size_MHz": 2.76, "highest_NQR_line_MHz": 2.17}, "N2": {"Vzz_1e21_V_per_m2": -4.24, "asymmetry": 0.76, "isotope": "14N", "quadrupole_coupling_size_MHz": 2.09, "highest_NQR_line_MHz": 1.97}, "Br1": {"Vzz_1e21_V_per_m2": 86.2, "asymmetry": 0.04, "Vzz_axis": "towards a neighbouring C", "isotope": "79Br", "quadrupole_coupling_size_MHz": 643, "highest_NQR_line_MHz": 322}, "Br2": {"Vzz_1e21_V_per_m2": -5.96, "asymmetry": 0.61, "Vzz_axis": "at 84° to the line to its nearest atom, an H", "isotope": "79Br", "quadrupole_coupling_size_MHz": 44.5, "highest_NQR_line_MHz": 23.6}, "Br3": {"Vzz_1e21_V_per_m2": 86.1, "asymmetry": 0.06, "Vzz_axis": "towards a neighbouring C", "isotope": "79Br", "quadrupole_coupling_size_MHz": 643, "highest_NQR_line_MHz": 322}}}, "ground_state": {"method": "r²SCAN+rVV10", "program": "dft", "energy_above_hull_meV_per_atom": 252, "magnetic_order": "none"}, "notes_on_the_results": {"notes": ["By Löwdin's projections, Br1's p orbital along the axis of Vzz holds 1.12 electrons, and the two across it 1.93 each on average; Br2's p orbital along the axis of Vzz holds 1.94 electrons, and the two across it 1.88 each on average; Br3's p orbital along the axis of Vzz holds 1.12 electrons, and the two across it 1.93 each on average. These counts move charge from anions to cations, so they compare only between sites with like neighbours, and to about 0.03 electron. In our tests such counts followed large changes of a gradient, but not always those of about 10%."]}, "run_times": {"this_property": ["r²SCAN+rVV10 single point with electric field gradients (68 atoms, 48 k-points): 31 s on 16 vCPUs (AMD EPYC).", "r²SCAN+rVV10 single point (68 atoms, 48 k-points): 65 s on 16 vCPUs (Intel Xeon).", "Together these used 26 vCPU-minutes."]}}